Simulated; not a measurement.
{"material": "Nb5N6", "space_group": "P6_3/mcm (193)", "method": "Plane-wave PAW DFT in our DFT code, on a perfect, fully ordered crystal, which may really be disordered, or stable only at another pressure or temperature. The main method, r²SCAN, relaxed it at 0 K within its space group, and searched its primitive cell for a lower electronic or magnetic state. Its Fermi surface is in r²SCAN, PBEsol, LAK (the meta-GGA of Lebeda, Aschebrock and Kümmel), HSE06 and r²SCAN with spin–orbit coupling, all from that structure and any moments, with no further search. Spin–orbit coupling is left out unless it's named. The interpolated bands were cut into sheets at a row of energies, for a thermal mean at 295 K, and Chambers's formula was summed over the electrons' semiclassical orbits on them, without magnetic breakdown. Except in any section on phonons, the scattering isn't calculated. Every state is assumed to have either the same mean free path λ or the same relaxation time, whose size then cancels from the weak-field Hall coefficient. In r²SCAN, PBEsol, LAK, HSE06 and r²SCAN with spin–orbit coupling the sheets are the program's coarser ones, since the run with the usual ones failed. The Hall tensors for assumed scattering in r²SCAN, PBEsol, LAK, HSE06 and r²SCAN with spin–orbit coupling, at 295 K, and any bands' parts of them, come instead from further runs, in which our own code summed the weak-field limit of Chambers's formula over the sheets' triangles, with no orbits. Those sheets were cut at the usual accuracy, though in PBEsol, LAK, HSE06 and r²SCAN with spin–orbit coupling without the program's optional refinement.", "definitions": "The Hall tensor R is that of E = (R B) × J, and is negative for electrons. Its mean is a third of its trace. The Hall density is 1/|eR|, from that mean, and counts the carriers only for a single round pocket. ρλ is the resistivity times an equal path, and its mean is that of the mean conductivity. The Hall mobility is the size of the mean R over the mean resistivity, so in an anisotropic metal it mixes directions. It's left out where the anisotropy is extreme, or puts it above the mobility for every choice of axes. The ballistic conductance is per area of the named plane. x lies along a, y in the plane of a and b, and z at right angles to both.", "tests": "Our tests, as shares of a Hall tensor's largest component (or of 0.5e-10 m³/C, if that is more), for assumed scattering: in the main method, finer meshes and sheets moved about 4,000 metals' tensors at 0 K by a median 0.3%, about one in 100 by over 10%, and the worst by 56%. Our own sum over the triangles stands in for the orbits where the usual sheets failed, where ρλ differs over tenfold between directions, or where the tensors at 0 and 295 K lie very far apart. In PBEsol, VASP with BoltzTraP2 repeated 131 cells of up to 8 atoms within a median 2.5% for equal paths and 5% for equal times, though a tenth were over about 20% off, and the worst 73%. The finer settings moved the mean transverse magnetoresistance at 100 T nm by a median 0.3% of itself and up to 20%, where it's over 0.001%. HSE06's k-mesh is twice as coarse as the others', and neither it nor the phonons' meshes were tested.", "lab_check": "Our Hall coefficients missed their lab check, which was fixed beforehand for equal paths. In 15 nonmagnetic compounds at room temperature, two of them silicides and none an aluminide, the main method's differed from the measured ones by a median 59%, with one sign wrong, and 5 of 14 elements' signs were wrong too. For equal times the compounds' differed by 57%, with no sign wrong. With the phonons' own scattering they differed by 39%, with no sign wrong, in the 14 that gave a value. Most of the measurements are of films or were read off figures, and three doubtful ones were left out. Other studies of three of our worst misses, which we looked for only afterwards, differ from those used by up to tenfold and lie nearer to ours, so these figures may overstate our errors up to twofold.", "series": ["The N–Nb system: Hall coefficients"], "doubts": ["Some of these results are doubtful; see the notes after them."], "with_the_phonons'_scattering": "Its phonons weren't calculated, so its stability is unchecked too.", "Hall_coefficient_at_295_K_for_assumed_scattering_1e-10_m3_C": {"r²SCAN": {"equal_mean_free_paths": {"field along a": -6.86, "field along c": 2.65, "mean": -3.69}, "equal_relaxation_times": {"field along a": -7.16, "field along c": -1.72, "mean": -5.35}}, "PBEsol": {"equal_mean_free_paths": {"field along a": -7.17, "field along c": 1.28, "mean": -4.35}, "equal_relaxation_times": {"field along a": -7.22, "field along c": -2.81, "mean": -5.75}}, "LAK": {"equal_mean_free_paths": {"field along a": -6.89, "field along c": 2.93, "mean": -3.61}, "equal_relaxation_times": {"field along a": -7.23, "field along c": -1.4, "mean": -5.29}}, "HSE06": {"equal_mean_free_paths": {"field along a": -7.13, "field along c": 4.77, "mean": -3.16}, "equal_relaxation_times": {"field along a": -7.49, "field along c": -0.329, "mean": -5.1}}, "r²SCAN with spin–orbit coupling": {"equal_mean_free_paths": {"field along a": -6.64, "field along c": 1.66, "mean": -3.87}, "equal_relaxation_times": {"field along a": -6.99, "field along c": -2.32, "mean": -5.43}}}, "its_mean_for_equal_paths": {"sign": "All 5 methods with a value have it negative, though they share that assumption.", "range_across_methods_1e-10_m3_C": 1.19, "as_percent_of_their_mean_size": 32.0}, "from_that_mean": {"r²SCAN": {"sign": "as of electrons", "Hall_density_1e22_per_cm3": 1.69, "Hall_density_per_atom": 0.188, "Hall_mobility_for_each_nm_of_path_cm2_V_s": 2.01}, "PBEsol": {"sign": "as of electrons", "Hall_density_1e22_per_cm3": 1.43, "Hall_density_per_atom": 0.16, "Hall_mobility_for_each_nm_of_path_cm2_V_s": 2.41}, "LAK": {"sign": "as of electrons", "Hall_density_1e22_per_cm3": 1.73, "Hall_density_per_atom": 0.192, "Hall_mobility_for_each_nm_of_path_cm2_V_s": 1.95}, "HSE06": {"sign": "as of electrons", "Hall_density_1e22_per_cm3": 1.97, "Hall_density_per_atom": 0.219, "Hall_mobility_for_each_nm_of_path_cm2_V_s": 1.7}, "r²SCAN with spin–orbit coupling": {"sign": "as of electrons", "Hall_density_1e22_per_cm3": 1.61, "Hall_density_per_atom": 0.179, "Hall_mobility_for_each_nm_of_path_cm2_V_s": 2.08}}, "by_band_in_r²SCAN_for_equal_paths": {"about": "The bands near the Fermi level, upwards in energy, but for those with next to no part. Two that a screw axis sticks together on a face of the zone count as one.", "bands": [{"percent_of_the_conductivity": 96.7, "part_of_the_mean_Hall_coefficient_1e-10_m3_C": -2.22}, {"percent_of_the_conductivity": 3.3, "part_of_the_mean_Hall_coefficient_1e-10_m3_C": -1.47}]}, "magnetoresistance": {"about": "The rise of the resistivity in a field, in % and to no finer than 0.001, for equal paths. It depends only on the field times the path. A mean is over fields and currents along x, y and z. These values have no lab check.", "transverse_mean": {"r²SCAN": {"100 T nm": 2.3, "1000 T nm": 43.0}, "PBEsol": {"100 T nm": 2.3, "1000 T nm": 42.0}, "LAK": {"100 T nm": 2.2, "1000 T nm": 42.0}, "HSE06": {"100 T nm": 2.2, "1000 T nm": 42.0}, "r²SCAN with spin–orbit coupling": {"100 T nm": 2.5, "1000 T nm": 54.0}}, "longitudinal_mean": {"r²SCAN": {"100 T nm": 0.93, "1000 T nm": 16.0}, "PBEsol": {"100 T nm": 0.92, "1000 T nm": 16.0}, "LAK": {"100 T nm": 0.9, "1000 T nm": 16.0}, "HSE06": {"100 T nm": 0.94, "1000 T nm": 17.0}, "r²SCAN with spin–orbit coupling": {"100 T nm": 0.79, "1000 T nm": 15.0}}, "in_r²SCAN_at_100_T_nm": {"field along x": {"current along x": 1.2, "current along y": 2.4, "current along z": 1.1}, "field along y": {"current along x": 2.4, "current along y": 1.3, "current along z": 1.1}, "field along z": {"current along x": 3.4, "current along y": 3.4, "current along z": 0.33}}}, "Fermi_surface": {"r²SCAN": {"rho_lambda_1e-16_ohm_m2": {"along a": 20.9, "along c": 14.8, "mean": 18.4}, "mean_speed_1e5_m_s": 2.93, "ballistic_conductance_1e15_S_m2": {"(0001)": 0.453, "(10-10)": 0.362, "(11-20)": 0.364, "(10-11)": 0.399}}, "PBEsol": {"rho_lambda_1e-16_ohm_m2": {"along a": 20.5, "along c": 14.6, "mean": 18.1}, "mean_speed_1e5_m_s": 2.89, "ballistic_conductance_1e15_S_m2": {"(0001)": 0.461, "(10-10)": 0.368, "(11-20)": 0.37, "(10-11)": 0.405}}, "LAK": {"rho_lambda_1e-16_ohm_m2": {"along a": 21.0, "along c": 15.0, "mean": 18.5}, "mean_speed_1e5_m_s": 2.89, "ballistic_conductance_1e15_S_m2": {"(0001)": 0.448, "(10-10)": 0.36, "(11-20)": 0.361, "(10-11)": 0.396}}, "HSE06": {"rho_lambda_1e-16_ohm_m2": {"along a": 21.5, "along c": 14.6, "mean": 18.6}, "mean_speed_1e5_m_s": 3.44, "ballistic_conductance_1e15_S_m2": {"(0001)": 0.459, "(10-10)": 0.355, "(11-20)": 0.355, "(10-11)": 0.392}}, "r²SCAN with spin–orbit coupling": {"rho_lambda_1e-16_ohm_m2": {"along a": 21.1, "along c": 15.1, "mean": 18.6}, "mean_speed_1e5_m_s": 2.88, "ballistic_conductance_1e15_S_m2": {"(0001)": 0.445, "(10-10)": 0.358, "(11-20)": 0.358, "(10-11)": 0.393}}}, "at_0_K": {"Hall_coefficient_1e-10_m3_C": {"r²SCAN": {"equal_mean_free_paths": {"field along a": -7.8, "field along c": 5.72, "mean": -3.3}, "equal_relaxation_times": {"field along a": -7.5, "field along c": -0.167, "mean": -5.06}}}, "largest_change_of_a_component_with_finer_meshes_and_sheets_in_r²SCAN": {"equal_mean_free_paths": {"1e-10_m3_C": 0.12, "percent_of_the_largest_component": 1.6}, "equal_relaxation_times": {"1e-10_m3_C": 0.028, "percent_of_the_largest_component": 0.4}}}, "copper_calculated_likewise": {"Hall_coefficient_at_295_K_1e-10_m3_C": {"with_the_phonons'_scattering": {"r²SCAN": -0.399, "PBEsol": -0.389, "RPBE": -0.477}, "equal_mean_free_paths": {"r²SCAN": -0.357, "PBEsol": -0.358, "LAK": -0.35, "HSE06": -0.375}, "equal_relaxation_times": {"r²SCAN": -0.452, "PBEsol": -0.453, "LAK": -0.444, "HSE06": -0.472}}, "transverse_magnetoresistance_at_100_T_nm_percent": {"r²SCAN": 0.027, "PBEsol": 0.027, "LAK": 0.027, "HSE06": 0.028}}, "structure_in_r²SCAN": {"conventional_cell": {"lengths_A": [5.2103, 5.2103, 10.4048], "angles_deg": [90.0, 90.0, 120.0]}, "primitive_vectors_A": [[5.2103, 0.0, 0.0], [-2.6051, 4.5122, 0.0], [0.0, 0.0, 10.4048]], "fractional_sites": [["Nb", 0.3333, 0.6667, 0.0], ["Nb", 0.6667, 0.3333, 0.5], ["Nb", 0.6667, 0.3333, 0.0], ["Nb", 0.3333, 0.6667, 0.5], ["Nb", 0.3243, 0.0, 0.25], ["Nb", 0.0, 0.3243, 0.25], ["Nb", 0.6757, 0.6757, 0.25], ["Nb", 0.6757, 0.0, 0.75], ["Nb", 0.0, 0.6757, 0.75], ["Nb", 0.3243, 0.3243, 0.75], ["N", 0.3413, 0.0, 0.6222], ["N", 0.0, 0.3413, 0.6222], ["N", 0.6587, 0.6587, 0.6222], ["N", 0.6587, 0.0, 0.1222], ["N", 0.0, 0.6587, 0.1222], ["N", 0.3413, 0.3413, 0.1222], ["N", 0.0, 0.3413, 0.8778], ["N", 0.3413, 0.0, 0.8778], ["N", 0.6587, 0.6587, 0.8778], ["N", 0.0, 0.6587, 0.3778], ["N", 0.6587, 0.0, 0.3778], ["N", 0.3413, 0.3413, 0.3778]]}, "notes_on_the_results": {"doubts": ["In HSE06 the program warned of a possible lower state, with a gap or unpaired spins, though true metals can get that warning too. None was searched for.", "For a field along at least one axis, the Hall coefficient's sign depends on the scattering."]}, "run_times": ["r²SCAN relaxation of the crystal, with a search for lower electronic states, in our DFT code (22 atoms): 237 s on 32 vCPUs (AMD EPYC 9755).", "r²SCAN Fermi sheets at 295 K, with their orbits in a magnetic field, in our DFT code, in which at least one calculation stopped for want of memory: 105 s on 16 vCPUs (Intel Xeon).", "r²SCAN Fermi sheets at 295 K, with their orbits in a magnetic field, in our DFT code (22 atoms): 130 s on 16 vCPUs (Intel Xeon).", "r²SCAN Fermi sheets at 0 K, with their orbits in a magnetic field, in our DFT code, 2 runs (22 atoms): 79 to 116 s each on 16 vCPUs (Intel Xeon).", "PBEsol Fermi sheets at 295 K, with their orbits in a magnetic field, in our DFT code, in which at least one calculation stopped for want of memory: 167 s on 16 vCPUs (AMD EPYC 9755).", "PBEsol Fermi sheets at 295 K, with their orbits in a magnetic field, in our DFT code (22 atoms): 97 s on 16 vCPUs (AMD EPYC 9755).", "LAK Fermi sheets at 295 K, with their orbits in a magnetic field, in our DFT code, in which at least one calculation stopped for want of memory: 74 s on 16 vCPUs (AMD EPYC).", "LAK Fermi sheets at 295 K, with their orbits in a magnetic field, in our DFT code (22 atoms): 134 s on 16 vCPUs (Intel Xeon).", "HSE06 Fermi sheets at 295 K, with their orbits in a magnetic field, in our DFT code, in which at least one calculation stopped for want of memory: 341 s on 16 vCPUs (Intel Xeon).", "HSE06 Fermi sheets at 295 K, with their orbits in a magnetic field, in our DFT code (22 atoms): 85 s on 16 vCPUs (AMD EPYC).", "r²SCAN with spin–orbit coupling Fermi sheets at 295 K, with their orbits in a magnetic field, in our DFT code, in which at least one calculation stopped for want of memory: 548 s on 16 vCPUs (AMD EPYC 9755).", "r²SCAN with spin–orbit coupling Fermi sheets at 295 K, with their orbits in a magnetic field, in our DFT code (22 atoms): 187 s on 16 vCPUs (AMD EPYC).", "r²SCAN Fermi sheets at 295 K, for the sum over their triangles, in our DFT code (22 atoms): 191 s on 16 vCPUs (AMD EPYC).", "PBEsol Fermi sheets at 295 K, for the sum over their triangles, in our DFT code (22 atoms): 51 s on 16 vCPUs (AMD EPYC).", "LAK Fermi sheets at 295 K, for the sum over their triangles, in our DFT code (22 atoms): 74 s on 16 vCPUs (AMD EPYC).", "HSE06 Fermi sheets at 295 K, for the sum over their triangles, in our DFT code (22 atoms): 236 s on 16 vCPUs (Intel Xeon).", "r²SCAN with spin–orbit coupling Fermi sheets at 295 K, for the sum over their triangles, in our DFT code, in which at least one calculation stopped for want of memory: 284 s on 16 vCPUs (Intel Xeon).", "r²SCAN with spin–orbit coupling Fermi sheets at 295 K, for the sum over their triangles, in our DFT code (22 atoms): 117 s on 32 vCPUs (AMD EPYC)."]}